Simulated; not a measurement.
{"formula": "CaWBO5", "space_group": "C2/c", "property": "orbital make-up of the electronic states", "method": {"name": "r²SCAN+U (U = 3 eV on W), with Löwdin's projections of the states", "program": "our DFT code", "known_error": "In our tests on eleven compounds of Cr to Ni, VASP's U, which acts on other orbitals than our DFT code's, gave the d states 1 to 9 points more of the valence edge, in one made the lowest empty state another band's, and moved the d states' centre up by up to 0.4 eV and the anion's p down by up to 0.6 in the five where those were compared, while another choice of orbitals often changes a share by 10 to 60% of itself."}, "notes": ["Our DFT code projects the states on free atoms' orbitals, made orthogonal by Löwdin's method, and our own script averages over energy, so counts and shares are approximate.", "A shell's centre is the mean energy of the middle 80% of its filled states, over all its element's atoms, and its marks are the means around their 10% and 90% points. Its count includes its share of the bonds, so a formally empty shell has one too.", "What a shell has below the lowest energy that is counted, as in the 2s bands of N, O and F, is left out, so its count can be short.", "Energies are from the valence-band top, and states are counted down to −12 eV. A shell may have gaps between its marks, so its centre is a mean and needn't be a level. Weight in a distant band can pull a mark far out, and the centre too.", "The U lowers the filled states of the shell that it acts on and raises the empty ones, so these figures depend on its size.", "The shares of the highest filled and the lowest empty state are means over any states that are degenerate with them. Those within 0.3 eV can differ, since a flatter band nearby can outweigh that state.", "The rest of the states lies in shells that aren't named, such as most elements' outer s, or in no orbital, as between the atoms. Most metals' empty p shells aren't projected on, so their neighbours' counts and shares take in part of that weight.", "The empty d shell of Ca is projected on for the shares, and not for the counts.", "The d shell of Ca is wide enough to take in part of the neighbours' states, so its weight in the filled states can be too high.", "These states are calculated without spin–orbit coupling, which would split W 5d.", "The remaining notes are on the crystal's structure and ground state.", "The gap in r²SCAN+U may be too narrow, but a U on Mo or W can also open a gap in a crystal that is really a metal.", "The magnetic orders were compared without spin–orbit coupling, which is strong on W, and can change which is lowest.", "r²SCAN+U can choose the wrong magnetic order, or give one to a crystal that really has none.", "A U can give moments to a compound with one d electron that really has none, as it does the metal SrVO₃, and VO₂, whose ions really pair."], "caution": "The crystal's structure or ground state is in some doubt; see the notes after the results.", "values": {"filled_shells": {"W 5d": {"electrons_per_atom": 3.3, "centre_eV": -5.35, "lower_mark_eV": -8.3, "upper_mark_eV": -0.5}, "B 2p": {"electrons_per_atom": 1.0, "centre_eV": -6.85, "lower_mark_eV": -7.9, "upper_mark_eV": -4.8}, "O 2p": {"electrons_per_atom": 5.0, "centre_eV": -4.57, "lower_mark_eV": -7.8, "upper_mark_eV": -2.4}}, "shares_within_0.3_eV_of_the_valence_band_top_percent": {"W 5d": 53, "O 2p": 41, "B 2p": 1, "Ca 3d": 1, "the rest": 4}, "shares_within_0.3_eV_of_the_conduction_band_bottom_percent": {"W 5d": 71, "O 2p": 22, "B 2p": 2, "Ca 3d": 2, "the rest": 3}, "shares_of_the_highest_filled_state_percent": {"W 5d": 51, "O 2p": 44, "B 2p": 1, "the rest": 4}, "shares_of_the_lowest_empty_state_percent": {"W 5d": 76, "O 2p": 18, "Ca 3d": 3, "B 2p": 1, "the rest": 3}}, "structure": {"cell": {"a": 6.366, "b": 8.403, "c": 7.167, "beta": 114.35}, "sites": [["Ca", "4e", 0, 0.3418, 0.25], ["W", "4a", 0, 0, 0], ["B", "4e", 0, 0.6871, 0.25], ["O", "4e", 0, 0.0763, 0.25], ["O", "8f", 0.0972, 0.2156, 0.6311], ["O", "8f", 0.1796, 0.4232, 0.8953]], "relaxed_in": "r²SCAN+U (U = 3 eV on W)", "starting_structure": "a calculated one from the Alexandria database"}, "ground_state": {"method": "r²SCAN+U", "program": "our DFT code", "energy_above_hull_meV_per_atom": 110, "magnetic_order": "antiferromagnetic"}, "notes_on_the_results": {"notes": ["The remaining notes are on the crystal's structure and ground state.", "The lowest calculated mixture of competing phases rests on the fitted energy of W, with which that metal's compounds are usually off by 0.1 eV for each of its atoms, and seldom by over 0.3. Alloys and other metal-rich compounds of W are left out in r²SCAN+U, and one of them might lower the mixture.", "The electrons with a U may settle in several states, and this is the lowest that a search found in this cell."]}, "run_times": {"this_property": ["Our DFT code, r²SCAN+U single point with density of states, 2 runs (32 atoms, 60 k-points, 630-point k-mesh for the density of states, spin-polarised): 54 to 82 s each on 16 vCPUs (AMD EPYC).", "Of these, the runs added for the analysis of the shells (methods run: r²SCAN+U) used 22 vCPU-minutes.", "Of these, the runs added for the analysis of the band edges (methods run: r²SCAN+U) used 14 vCPU-minutes.", "A calculation may also rest on runs that weren't added for it."]}}